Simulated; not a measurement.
{"formula": "Bi3AsO7", "space_group": "P-1", "property": "relaxed structure and formation energy", "method": {"name": "r²SCAN", "program": "dft", "known_error": "On oxides and halides in our tests, it missed measured formation enthalpies by 0.07 eV per atom and volumes by 1% on average. Its competing phases and elements may have used any of our builds. Put on one zero, their energies agreed within 0.13 meV per atom in nine of ten, but about one magnetic run in fifty ended in another state."}, "notes": ["A learned potential took the relaxation's first steps, and DFT finished it. No distortion of lower symmetry was looked for, except any that an order of spins or orbitals brings, so the crystal may be unstable against one.", "The values with spin–orbit coupling rest on a further run, with no atom moved. All the others leave it out. In our tests on four compounds of Pb, formation energies lay 0.12 eV per atom below measured enthalpies on average without the coupling, and 0.03 below with it.", "The hull is built from a list of measured and predicted phases of these elements, in the same method. Most of those were relaxed by a learned potential and then loosely by DFT, which in a few left the potential's cell as it was.", "Without spin–orbit coupling, which lowers free atoms of Tl, Pb, Bi and Po, the cohesive energy is too high.", "A label such as Bi1 counts that element's sites, in the structure's order.", "The formation energy is relative to rhombohedral Bi, black As (not its usual form) and O₂ molecules.", "Our list of phases has no other structure of this formula, so none was compared.", "With spin–orbit coupling a gap in r²SCAN is usually too narrow, so it needn't be nearer the real one than the gap without."], "structure": {"cell": {"a": 6.341, "b": 7.135, "c": 7.455, "alpha": 74.3, "beta": 89.22, "gamma": 74.87}, "sites": [["Bi", "2i", 0.2324, 0.5858, 0.3506], ["Bi", "2i", 0.2637, 0.5101, 0.8703], ["Bi", "2i", 0.4877, 0.01, 0.2531], ["As", "1a", 0, 0, 0], ["As", "1b", 0, 0, 0.5], ["O", "2i", 0.0851, 0.9411, 0.2659], ["O", "2i", 0.1197, 0.7328, 0.6042], ["O", "2i", 0.1468, 0.737, 0.0314], ["O", "2i", 0.2487, 0.0744, 0.9451], ["O", "2i", 0.2632, 0.0522, 0.518], ["O", "2i", 0.455, 0.3774, 0.1733], ["O", "2i", 0.4675, 0.339, 0.6548]], "relaxed_in": "r²SCAN", "before_relaxation": {"source": "a guess, made by putting other elements into another crystal's structure, and relaxing or resizing it with learned potentials", "space_group": "P-1", "cell": {"a": 6.357, "b": 7.05, "c": 7.473, "alpha": 74.54, "beta": 89.56, "gamma": 75.48}, "sites": [["Bi", "2i", 0.2321, 0.5813, 0.3525], ["Bi", "2i", 0.2656, 0.506, 0.8702], ["Bi", "2i", 0.4892, 0.0099, 0.2538], ["As", "1a", 0, 0, 0], ["As", "1b", 0, 0, 0.5], ["O", "2i", 0.0802, 0.9442, 0.2648], ["O", "2i", 0.1309, 0.7326, 0.6001], ["O", "2i", 0.1427, 0.7341, 0.0344], ["O", "2i", 0.2522, 0.0727, 0.9502], ["O", "2i", 0.259, 0.0638, 0.5126], ["O", "2i", 0.4539, 0.3765, 0.1698], ["O", "2i", 0.4687, 0.3415, 0.6547]]}}, "values": {"formation_energy_eV_per_atom": -1.311, "energy_above_hull_meV_per_atom": 63, "cohesive_energy_eV_per_atom": 4.0, "band_gap_eV": 2.71, "gap_is_direct": false, "least_direct_gap_eV": 2.81, "density_g_per_cm3": 8.64, "volume_Å3_per_atom": 14.22, "magnetic_order": "none", "formation_energy_with_spin_orbit_eV_per_atom": -1.181, "band_gap_with_spin_orbit_eV": 2.45, "least_direct_gap_with_spin_orbit_eV": 2.55, "dimensions_of_bonding": 3, "is_polar": false, "nearest_neighbours_Å": {"As–O": 1.8, "Bi–O": 2.1}, "neighbours": {"Bi1": "6 O at 2.10 to 2.65 Å", "Bi2": "6 O (5 at 2.13 to 2.43 and 1 at 3.03 Å) [1 more O at 3.47 Å]", "Bi3": "7 O at 2.21 to 2.72 Å", "As1 and As2": "6 O at 1.80 to 1.96 Å [AsO₆ octahedron, angles 84 to 96°]", "O1": "2 As at 1.94 and 1.96 Å (145° apart) and 2 Bi at 2.37 and 2.72 Å", "O2, O3 and O5": "1 As at 1.81 to 1.82 Å and 2 Bi at 2.21 to 2.46 Å", "O4": "1 As at 1.80 Å and 3 Bi (1 at 2.29, 1 at 2.63 and 1 at 3.03 Å)", "O6": "4 Bi (1 at 2.13 and 3 at 2.41 to 2.48 Å)", "O7": "4 Bi at 2.10 to 2.65 Å"}, "shortest_distances_of_other_pairs_Å": {"Bi–Bi": 3.54}, "lowest_mixture_of_other_formulas": [{"formula": "Bi24O33(AsO4)2", "space_group": "P222", "share_of_atoms": 0.554, "formation_energy_eV_per_atom": -1.328, "structure_is_by_analogy": true}, {"formula": "BiAsO4", "space_group": "I4_1/a", "share_of_atoms": 0.446, "formation_energy_eV_per_atom": -1.43, "structure_is_from": "the Materials Project"}], "energy_above_that_mixture_meV_per_atom": 63}, "notes_on_the_results": {"notes": ["Through its 6 O, Bi1 shares edges with 5 Bi and 2 As, and corners with 2 Bi (Bi–O–Bi 121 to 124°). Through its 6 O, Bi2 shares edges with 6 Bi, and corners with 1 Bi (Bi–O–Bi 121°) and 3 As. Through its 7 O, Bi3 shares edges with 5 Bi and 2 As, and corners with 3 Bi and 2 As. Through its 6 O, As1 shares edges with 4 Bi, and corners with 6 Bi and 2 As (As–O–As 145°). Through its 6 O, As2 shares edges with 4 Bi, and corners with 4 Bi and 2 As (As–O–As 145°).", "The relaxed crystal is itself among the listed phases, one built by analogy with a form of Bi₃SbO₇.", "No moments survive from a start with parallel spins.", "The band gap is indirect, from a point near k = (−0.03, 0.35, 0.32) to a point near k = (0.29, 0.46, 0). The least direct gap lies at a point near k = (0.23, 0.45, 0). Here k is in the reciprocal axes of the conventional cell.", "Without spin–orbit coupling, a wide gap in r²SCAN of an oxide of Bi is typically within about 10% of the measured edge of absorption."]}, "run_times": {"relaxation_and_ground_state": ["The learned potential PET-MAD, first guess at the structure, which DFT may not use (22 atoms): 16 s on 4 vCPUs (AMD EPYC).", "r²SCAN single point, 2 runs (22 atoms): 9 s (36 k-points, spin-polarised) and 16 s (144 k-points) on 16 vCPUs (AMD EPYC).", "r²SCAN single point (22 atoms, 18 k-points): 12 s on 4 vCPUs (AMD EPYC).", "r²SCAN relaxation (22 atoms, 36 k-points, 7 steps): 14 s on 16 vCPUs (AMD EPYC).", "r²SCAN single point with band energies, 2 runs (22 atoms, 36 k-points): 11 s (bands at 39 k-points) and 14 s (bands at 151 k-points) on 16 vCPUs (AMD EPYC).", "r²SCAN+SOC single point with band energies, 2 runs (22 atoms, 18 k-points): 16 s (with a search for the band edges over many further k-points) and 18 s (bands at 16 k-points) on 16 vCPUs (AMD EPYC).", "Together these used 28 vCPU-minutes."]}}